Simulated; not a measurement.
{"formula": "Mg2ZrPd3", "space_group": "P4/mmm", "property": "orbital make-up of the electronic states", "method": {"name": "r²SCAN, with Löwdin's projections of the states", "program": "our DFT code", "known_error": "In our tests on 61 crystals, our DFT code and VASP agreed within 0.05 eV on a centre and 1 point on a share nine times in ten, but another choice of orbitals often changes a share by 10 to 60% of itself, and typically moves a centre by 0.1 eV, or by 0.3 for an early metal's d and 0.7 for a metal's p."}, "notes": ["Our DFT code projects the states on free atoms' orbitals, made orthogonal by Löwdin's method, and our own script averages over energy, so counts and shares are approximate.", "A shell's centre is the mean energy of the middle 80% of its filled states, over all its element's atoms, and its marks are the means around their 10% and 90% points. Its count includes its share of the bonds, so a formally empty shell has one too.", "Energies are from the Fermi level, and states are counted down to −12 eV, or −17 for Zr 4d. A shell may have gaps between its marks, so its centre is a mean and needn't be a level. Weight in a distant band can pull a mark far out, and the centre too.", "Densities of states are of both spins, and are converged to about 5%, except beside narrow peaks and in dips. Those at the Fermi level are averaged over about 0.1 eV, so beside a steep edge they take in its tail.", "The rest of the states lies in shells that aren't named, such as most elements' outer s, or in no orbital, as between the atoms. Most metals' empty p shells aren't projected on, so their neighbours' counts and shares take in part of that weight."], "caution": "The crystal's structure or ground state is in some doubt; see the notes after the results.", "values": {"filled_shells": {"Zr 4d": {"electrons_per_atom": 3.0, "centre_eV": -2.22, "lower_mark_eV": -4.6, "upper_mark_eV": -0.2}, "Pd 4d": {"electrons_per_atom": 9.5, "centre_eV": -3.43, "lower_mark_eV": -4.6, "upper_mark_eV": -2.2}}, "states_at_the_fermi_level_per_eV_per_atom": 0.45, "mean_states_per_eV_per_atom_in_ranges_from_the_fermi_level": {"−1.5 to 0 eV": 0.42, "−0.3 to 0 eV": 0.47, "0 to 0.3 eV": 0.46, "0 to 1.5 eV": 0.51}, "shares_at_the_fermi_level_percent": {"Zr 4d": 40, "Pd 4d": 21, "the rest": 39}, "states_at_the_fermi_level_per_eV_per_atom_of_its_element": {"Zr 4d": 1.09, "Pd 4d": 0.19}}, "structure": {"cell": {"a": 3.077, "c": 10.496}, "sites": [["Mg", "2g", 0, 0, 0.3422], ["Zr", "1a", 0, 0, 0], ["Pd", "1d", 0.5, 0.5, 0.5], ["Pd", "2h", 0.5, 0.5, 0.1823]], "relaxed_in": "r²SCAN", "starting_structure": "a calculated one from the Alexandria database"}, "ground_state": {"method": "r²SCAN", "program": "our DFT code", "energy_above_hull_meV_per_atom": 21, "magnetic_order": "antiferromagnetic", "kind_of_order_is_decided_in_this_method": false}, "notes_on_the_results": {"notes": ["Within 1.5 eV of the Fermi level the density of states, per eV and atom and averaged over about 0.1 eV, is highest (0.59) at +0.45 eV. Within 1.5 eV of the Fermi level it is lowest (0.31) at −1.25 eV.", "The remaining notes are on the crystal's structure and ground state.", "The magnetic order is undecided, since the lowest states are too close to rank with confidence. DFT often gives a metal weak moments that the real one lacks, so this one's may not be real."]}, "run_times": {"this_property": ["Our DFT code, r²SCAN single point with density of states (12 atoms, 432 k-points, 1,764-point k-mesh for the density of states, spin-polarised): 34 s on 16 vCPUs (AMD EPYC)."]}}